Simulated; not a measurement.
{"formula": "CsErP4O12", "space_group": "P2_1/c", "property": "Bader charges", "method": {"name": "r²SCAN, with Bader's analysis of the density", "program": "our DFT code", "known_error": "In our tests on ten compounds of lanthanides with 4f in the core, our DFT code's charge on the lanthanide was 0.03 to 0.08 e higher than VASP's, and no other element's differed by more."}, "notes": ["Sites are numbered by element in the order of the structure's list, and are given only where an element's atoms differ by 0.05 e or more.", "A Bader charge is not an oxidation state: in a salt it's usually smaller, and in an alloy it also counts how the atoms share the space.", "Our own script averages the atoms' charges, and gives any maximum of the density on a bond between two like atoms of a non-metal or metalloid to those atoms.", "The remaining notes are on the crystal's structure and ground state.", "Er is calculated as trivalent, with its 4f electrons held in the core, so their moment and levels are left out. Its PAW file is pslibrary's, regenerated with an added f projector that was set by agreement with VASP.", "The gap in r²SCAN is usually too narrow, but the 4f levels that are left out, above all Pr's and Tb's, can really lie inside a wide gap, and make the real one narrower still."], "structure": {"cell": {"a": 10.209, "b": 8.83, "c": 12.809, "beta": 123.39}, "sites": [["Cs", "4e", 0.2178, 0.0642, 0.0408], ["Er", "4e", 0.3161, 0.7267, 0.8191], ["P", "4e", 0.0302, 0.0264, 0.2876], ["P", "4e", 0.1995, 0.6117, 0.0277], ["P", "4e", 0.3305, 0.1724, 0.3715], ["P", "4e", 0.391, 0.0905, 0.7437], ["O", "4e", 0.0402, 0.5472, 0.907], ["O", "4e", 0.0799, 0.5852, 0.7281], ["O", "4e", 0.1274, 0.5956, 0.2934], ["O", "4e", 0.1603, 0.1583, 0.3509], ["O", "4e", 0.1633, 0.7137, 0.1012], ["O", "4e", 0.2707, 0.0463, 0.6003], ["O", "4e", 0.2835, 0.2078, 0.7609], ["O", "4e", 0.2964, 0.6728, 0.9834], ["O", "4e", 0.3748, 0.0277, 0.3396], ["O", "4e", 0.4238, 0.5442, 0.3242], ["O", "4e", 0.4346, 0.2445, 0.4955], ["O", "4e", 0.4757, 0.6758, 0.7437]], "relaxed_in": "r²SCAN", "starting_structure": "a calculated one from the Materials Project"}, "values": {"mean_charges_e": {"Cs": 0.91, "Er": 2.38, "P": 3.87, "O": -1.56}, "charges_of_unlike_sites_e": {"O1": -1.59, "O2": -1.55, "O3": -1.55, "O4": -1.61, "O5": -1.54, "O6": -1.6, "O7": -1.61, "O8": -1.55, "O9": -1.54, "O10": -1.55, "O11": -1.54, "O12": -1.55}, "mean_basin_volumes_Å3": {"Cs": 34.1, "Er": 12.3, "P": 2.9, "O": 15.2}}, "ground_state": {"method": "r²SCAN", "program": "our DFT code", "energy_above_hull_meV_per_atom": 0, "magnetic_order_without_4f_moments": "none"}, "run_times": {"this_property": ["Our DFT code, r²SCAN single point with Bader charges (72 atoms, 48 k-points): 88 s on 16 vCPUs (AMD EPYC)."]}}